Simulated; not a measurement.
{"formula": "NiRhBO5", "space_group": "P-1", "property": "relaxed structure and formation energy", "method": {"name": "r²SCAN+U (U = 2.4 eV on Ni)", "program": "dft", "known_error": "On oxides and halides with a U in our tests, it missed measured formation enthalpies by 0.03 eV per atom and volumes by 1% on average. Its competing phases and elements may have used any of our builds. Put on one zero, their energies agreed within 0.13 meV per atom in nine of ten, but about one magnetic run in fifty ended in another state."}, "notes": ["A learned potential took the relaxation's first steps, and DFT finished it. No distortion of lower symmetry was looked for, except any that an order of spins or orbitals brings, so the crystal may be unstable against one.", "The hull is built from a list of measured and predicted phases of these elements, in the same method. Most of those were relaxed by a learned potential and then loosely by DFT, which in a few left the potential's cell as it was.", "The energies of the metals with a U, and of O₂, F₂ and Cl₂, each have a shift that is fitted to measured formation enthalpies.", "The states at the Fermi level are averaged over about 0.1 eV.", "A label such as Rh1 counts that element's sites, in the structure's order.", "Our list of phases has no other structure of this formula, so none was compared.", "The calculation leaves out spin–orbit coupling, which is strong on Rh, and can change or remove the moments, and with them the order and any gap.", "r²SCAN+U can choose the wrong magnetic order, or give one to a crystal that really has none.", "With a U, an order of the d orbitals can distort a crystal far more than it really does."], "caution": "Some of these results are doubtful; see the notes after them.", "values": {"formation_energy_eV_per_atom": -1.402, "energy_above_hull_meV_per_atom": 146, "band_gap_eV": 0.0, "states_at_fermi_level_per_eV_per_atom": 0.25, "unenhanced_sommerfeld_coefficient_mJ_per_K2_per_mol_of_atoms": 0.59, "density_g_per_cm3": 5.56, "volume_Å3_per_atom": 9.41, "magnetic_order": "ferrimagnetic", "kind_of_order_is_decided_in_this_method": true, "net_moment_μB_per_formula_unit": 1.04, "dimensions_of_bonding": 3, "is_polar": false, "nearest_neighbours_Å": {"B–O": 1.47, "Rh–O": 1.86, "Ni–O": 1.91}, "neighbours": {"Ni": "5 O at 1.91 to 2.10 Å [NiO₅ square pyramid]", "Rh1 and Rh2": "6 O at 1.86 to 2.03 Å [RhO₆ octahedron, angles 85 to 95°]", "B": "4 O (1 at 1.47, 2 at 1.48 and 1 at 1.51 Å)", "O1 and O3": "1 B at 1.47 to 1.48 Å, 1 Rh at 1.97 to 1.98 Å and 1 Ni at 1.96 to 1.99 Å", "O2": "2 Rh at 1.86 and 1.89 Å and 1 Ni at 1.91 Å", "O4": "1 B at 1.51 Å, 1 Rh at 2.03 Å and 2 Ni at 2.07 and 2.10 Å", "O5": "1 B at 1.48 Å and 1 Rh at 1.98 Å (B–O–Rh 132°)"}, "shortest_distances_of_other_pairs_Å": {"Ni–Rh": 2.91, "Ni–Ni": 3.12, "Rh–Rh": 3.42}, "lowest_mixture_of_other_formulas": [{"formula": "RhO2", "space_group": "P4_2/mnm", "share_of_atoms": 0.375, "formation_energy_eV_per_atom": -1.055, "structure_is_from": "the Materials Project"}, {"formula": "NiB2O4", "space_group": "C2/c", "share_of_atoms": 0.35, "formation_energy_eV_per_atom": -2.258, "structure_is_from": "the Materials Project"}, {"formula": "Ni3O2(BO3)", "space_group": "P2/m", "share_of_atoms": 0.225, "formation_energy_eV_per_atom": -1.608, "structure_is_by_analogy": true}, {"formula": "O2", "share_of_atoms": 0.05}], "energy_above_that_mixture_meV_per_atom": 146}, "structure": {"cell": {"a": 4.935, "b": 5.168, "c": 6.849, "alpha": 106.57, "beta": 101.43, "gamma": 108.44}, "sites": [["Ni", "2i", 0.3502, 0.7093, 0.2974], ["Rh", "1a", 0, 0, 0], ["Rh", "1b", 0, 0, 0.5], ["B", "2i", 0.3024, 0.6819, 0.7427], ["O", "2i", 0.0289, 0.6486, 0.8072], ["O", "2i", 0.0819, 0.8953, 0.2369], ["O", "2i", 0.3125, 0.4029, 0.6191], ["O", "2i", 0.3279, 0.8704, 0.6089], ["O", "2i", 0.4385, 0.201, 0.0607]], "relaxed_in": "r²SCAN+U (U = 2.4 eV on Ni)", "before_relaxation": {"source": "a calculated one from the Alexandria database", "space_group": "C2/c", "cell": {"a": 6.111, "b": 8.01, "c": 6.995, "beta": 114.34}, "sites": [["Ni", "4e", 0, 0.3516, 0.25], ["Rh", "4a", 0, 0, 0], ["B", "4e", 0, 0.6878, 0.25], ["O", "4e", 0, 0.1011, 0.25], ["O", "8f", 0.1356, 0.2089, 0.6632], ["O", "8f", 0.1561, 0.4351, 0.911]]}}, "notes_on_the_results": {"notes": ["The crystal's relaxation moved far from the starting structure.", "The crystal's relaxation began in space group C2/c with 16 atoms in the primitive cell, and didn't keep that symmetry.", "Through its 5 O, Ni shares edges with 1 Ni and 2 Rh, and corners with 2 Rh and 4 B. Through its 6 O, Rh1 shares corners with 4 Ni, 2 Rh (Rh–O–Rh 132°) and 4 B. Through its 6 O, Rh2 shares edges with 4 Ni, and corners with 2 Rh (Rh–O–Rh 132°) and 4 B. Through its 4 O, B shares corners with 4 Ni and 4 Rh.", "The formation energy is relative to Ni's fitted energy, fcc Rh, α-rhombohedral B and O₂'s fitted energy.", "Occupations of the d shells' natural orbitals, out of 1 for each spin, with U = 2.4 eV on Ni: Ni, majority 1.00 × 2, 0.99 × 2, 0.95 and minority 1.00, 0.99 × 2, 0.19, 0.11.", "The electrons with a U may settle in several states, and this is the lowest that a search found in this cell. The orbitals with a U have less symmetry than the starting structure, and the atoms were free to follow.", "It has no gap, as the valence and conduction bands overlap, by at least 0.32 eV.", "The crystal comes out as a metal with its U, which suits insulators: a U favours moments, and an order of charges or orbitals that would open a gap can be missed."]}, "run_times": {"relaxation_and_ground_state": ["The learned potential PET-OMat, first guess at the structure, which DFT may not use (16 atoms): 11 s on 4 vCPUs (AMD EPYC).", "r²SCAN+U single point, 7 runs (16 atoms): from 15 s (180 k-points, light settings) to 46 s (63 k-points, spin-polarised) on 4 vCPUs (AMD EPYC), summing to 2.8 min.", "r²SCAN+U single point, 43 runs: from 9 s (16 atoms, 75 k-points, spin-polarised) to 6.3 min (64 atoms, 192 k-points, spin-polarised) on 16 vCPUs (AMD EPYC), summing to 28 min.", "r²SCAN+U search for the lowest filling of the orbitals, 3 runs (16 atoms, 18 k-points, spin-polarised, light settings): 17 s to 3.6 min each on 4 vCPUs (AMD EPYC), summing to 5.4 min.", "r²SCAN+U relaxation, 10 runs: from 25 s (16 atoms, 288 k-points, 8 steps) to 4.7 min (64 atoms, 72 k-points, spin-polarised, 16 steps) on 16 vCPUs (AMD EPYC), summing to 14 min.", "r²SCAN+U single point, 8 runs (spin-polarised, light settings): from 35 s (16 atoms, 180 k-points) to 5.9 min (32 atoms, 120 k-points) on 16 vCPUs (AMD EPYC), summing to 31 min.", "r²SCAN+U single point (64 atoms, 80 k-points, spin-polarised, light settings): 11 min on 32 vCPUs (AMD EPYC).", "r²SCAN+U single point, with its SCF unconverged (64 atoms, 80 k-points, spin-polarised, light settings): 6.9 min on 16 vCPUs (AMD EPYC).", "r²SCAN+U single point with band energies, 5 runs (16 atoms, 700 k-points, spin-polarised): from 41 s (bands at 15 k-points) to 65 s (bands at 409 k-points) on 16 vCPUs (AMD EPYC), summing to 4.4 min.", "Together these used 29 vCPU-hours."]}}